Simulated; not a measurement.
{"formula": "CoPd2", "space_group": "I4/mmm", "property": "plasma frequency and Fermi velocity", "method": {"name": "r²SCAN", "program": "The DFT code and BoltzTraP2 26.3.1", "known_error": "In our tests on 28 metals, its plasma frequencies missed the measured ones by 13% in the median and were mostly too high, most of all in the magnets Fe and FeSn, at 1.7 and 2.6 times the measured."}, "notes": ["BoltzTraP2 interpolated the bands from 387 irreducible k-points. The sums over the Fermi surface are at 300 K, without spin–orbit coupling. The plasma frequency is Drude's, unscreened. All electrons are taken to have one mean free path λ, which isn't calculated. Correlations that make electrons heavier are left out.", "These are the figures of the magnetic order that is given, and can change much with that order.", "The remaining notes are on the crystal's structure and ground state.", "r²SCAN can give a metal moments that are too large, or that the real one lacks, and can choose the wrong order."], "structure": {"cell": {"a": 2.705, "c": 11.303}, "sites": [["Co", "2a", 0, 0, 0], ["Pd", "4e", 0, 0, 0.3421]], "relaxed_in": "r²SCAN", "starting_structure": "a calculated one from the Alexandria database"}, "values": {"plasma_frequency_eV": 6.5, "rms_fermi_velocity_1e5_m_per_s": 5.8, "resistivity_times_mean_free_path_1e-16_ohm_m2": 8.07, "lowest_plasma_frequency_eV": 5.81, "highest_plasma_frequency_eV": 6.83, "resistivity_times_mean_free_path_along_best_axis_1e-16_ohm_m2": 6.93, "resistivity_times_mean_free_path_along_worst_axis_1e-16_ohm_m2": 12.1, "spin_polarisation_of_current_percent": 32}, "ground_state": {"method": "r²SCAN", "program": "dft", "energy_above_hull_meV_per_atom": 0, "magnetic_order": "ferromagnetic"}, "notes_on_the_results": {"notes": ["The plasma frequency is 6.83 eV in the ab plane and 5.81 along c, with a root mean square of 6.50.", "The resistivity times λ is 6.93 × 10⁻¹⁶ Ω m² in the ab plane and 12.1 along c, with a harmonic mean of 8.07.", "The mean plasma frequency is 5.28 eV for the majority spin and 3.79 eV for the minority spin, which add in squares. In these sums the two spins have 0.13 and 0.53 states per eV and atom, with root-mean-square velocities of 10.7 and 3.77 × 10⁵ m/s. With one relaxation time, the current's spin polarisation is 32%, in favour of the majority spin."]}, "run_times": {"this_property": ["r²SCAN single point with band energies, 3 runs (3 atoms, 5,400 k-points, spin-polarised): from 22 s (bands at 320 k-points) to 32 s (bands at 387 k-points) on 4 vCPUs (AMD EPYC), summing to 83 s.", "BoltzTraP2, band interpolation and Boltzmann transport, 2 runs (3 atoms, 12 bands): 26 s (161 irreducible k-points) and 28 s (387 irreducible k-points) on 4 vCPUs (AMD EPYC).", "Together these used 9.1 vCPU-minutes."]}}